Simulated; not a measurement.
{"formula": "Cu2HfIn", "space_group": "Fm-3m", "property": "vacancy", "of": {"defect": "Cu vacancy", "charge": 0}, "method": {"name": "r²SCAN supercell, relaxed in a fixed cell", "program": "dft", "known_error": "In 25 pure metals the vacancy's energy was 0.3 eV from the measured one on average and up to 1.1 eV off; no alloy or metallic compound was checked, and of magnetic compounds only two oxides, whose O vacancies were 0.3 and 0.9 eV too high."}, "notes": ["It is in a supercell of 64 atoms that repeats every 11.0 Å.", "In the compound the chemical potential of Cu is at most its element's, and wherever it is lower, the vacancy costs less by as much.", "The values leave out spin–orbit coupling."], "values": {"formation_energy_with_its_atom_put_in_its_element_eV": 0.42, "the_same_with_no_atom_moved_eV": 0.52, "element_as": "fcc Cu (space group Fm-3m)", "change_of_net_moment_muB": 0.0}, "structure": {"cell": {"a": 6.349}, "sites": [["Cu", "8c", 0.25, 0.25, 0.25], ["Hf", "4a", 0, 0, 0], ["In", "4b", 0.5, 0.5, 0.5]], "relaxed_in": "r²SCAN", "starting_structure": "a calculated one from the Materials Project"}, "ground_state": {"method": "r²SCAN", "program": "dft", "energy_above_hull_meV_per_atom": 0, "magnetic_order": "none"}, "notes_on_the_results": {"notes": ["Relaxing moves the nearest atoms: 4 Hf by 0.05 Å inwards; 4 In by 0.05 Å inwards; 6 Cu by 0.02 Å inwards.", "A learned potential (PET-OMat) gave DFT its first guess, and found no other low minimum by pushing the atoms around this vacancy."]}, "run_times": {"this_property": ["The learned potential PET-OMat, relaxations of a supercell with a vacancy (63 atoms, 1 defect position): 37 s on 16 vCPUs (AMD EPYC).", "r²SCAN relaxation in a fixed cell, 2 runs (3×3×3 k-mesh, 3 steps): 29 s (63 atoms) and 33 s (64 atoms) on 16 vCPUs (AMD EPYC).", "r²SCAN single point, 4 runs (63 atoms): from 30 s (3×3×3 k-mesh) to 96 s (6×6×6 k-mesh) on 16 vCPUs (AMD EPYC), summing to 3.6 min.", "r²SCAN single point, 2 runs (4 atoms): 4 s (432 k-points) and 8 s (3,456 k-points) on 4 vCPUs (AMD EPYC).", "Together these used 85 vCPU-minutes.", "Its runs, timed or not, include those on the perfect crystal, but not any shared ones behind its element's energy."]}}